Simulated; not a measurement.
{"what": "The passage of one Ga atom through monolayer 1T-HfS₂ with no defect.", "series": ["Metals through monolayer 1T-HfS₂ with no defect (the metal changes)", "Ga through openings in monolayer 1T-HfS₂ (the opening changes)", "Ga through sheets with no defect (the sheet changes)"], "method": "Plane-wave PAW DFT in our DFT code, with a smooth cutoff about 360 eV, Gaussian smearing of 0.01 eV, a dipole correction and a search for lower electronic states at each minimum and top. Structures, and every value that names no other method, are from r²SCAN+rVV10 on Γ alone, at its own lattice constant. The values of HSE06+rVV10, rev-vdW-DF2, RPBE are single points at those structures, and not their own minima or saddles. HSE06's rVV10 has our DFT code's own fitted damping. RPBE has no dispersion. Each value under energies includes the change that r²SCAN+rVV10 gave on a Γ-centred 3×3 k-mesh. The periodic cell is neutral, with one guest, and the sheet free-standing, with no substrate, metal film or field. Energies are static, with no zero-point or thermal terms, and with collinear spin and no spin–orbit coupling.", "search": "The learned potential PET-MAD-S 1.6 proposed the structures: it dropped the atom on up to ten spots of each face (or of one, where they're alike) and put it at 16 random places in the sheet, all within 2.4 Å of the cell's middle, and relaxed 14 ways through, of which 3 had their minima relaxed in DFT. The minima and tops given here were then relaxed in r²SCAN+rVV10, with every atom free and the cell fixed, the tops by a climbing elastic band. The atom was also dropped on any of the usual sites that those lacked in r²SCAN+rVV10 itself. The path is the lowest over all those hops, which may be joined through copies by symmetry. Hops that looked far lower than the highest weren't climbed. No path was tried on which the atom stays behind in place of one of the sheet's, so a lower route may exist. The landings and the path were chosen on the coarser k-mesh. In choosing the deepest minimum, one more within 0.15 eV of the lowest was also compared on the finer one.", "lab_check": "The barriers are unchecked, as we found no measured one for a metal's passage through a known opening. Against related measurements, mostly on supported sheets or bulk crystals, r²SCAN+rVV10 missed two of our marks. Taking a top under the free atom's energy plus 0.3 eV as passable, it gave 4 of 5 reported outcomes (3 of them inferred with DFT's help), but not the only one that was blocked, Au at bilayer silica. For K on graphene it gave a binding 46% (0.46 eV) stronger, and a height just over 7% lower, than those on graphite, against marks of 25% and 7%. It met our marks on 6 bond lengths in graphene's holes (1.2% off on average; 4 are EXAFS fits of N-doped carbon powders) and on adatoms' sites and magnetism (5 of 6 right, but not Co's site).", "known_errors": "The search can miss a lower path or minimum. A second one, with other random starts and twice the effort, moved 5 of 58 random cases' barriers by over 0.1 eV: one down by 0.4 eV (53%), and four up by 8 to 14%. Another learned potential led DFT to a barrier over 0.1 eV lower in 2 of 27 (by 4 to 5%), and to such a deeper minimum in 1 of 28 (by 7% of its binding). Cells about twice as large moved 10 barriers by 0.05 eV on average (1.5% of their mean, but 45% of the smallest), and their binding energies by up to 7%, though the cases that depend most on the k-mesh weren't among them. In 4 cases VASP, on the same structures, differed by up to 0.02 eV in the barrier (at most 8%) and up to 0.13 eV in the binding energy (29% of that one).", "definitions": "A minimum counts if the guest has pulled none of the sheet's atoms from its place, or else only where no other was found. A landing is the lowest such one that an atom dropped from that side relaxed into, which can lie within the sheet, or at which the proposed paths stopped at over 1.9 Å from the middle on that side, if the way from there has the same top. A barrier is the path's top over that landing, so it leaves out the energy to get away again afterwards. The binding energy is the free atom's and the empty sheet's, less that of the deepest minimum that counts, which needn't lie on the path. A height is over the sheet's middle plane, as that lies about the atom. The solid metal is α-Ga.", "doubts": ["Some of these results are doubtful; see the notes after them."], "empty_sheet": {"cell": "Hf16S32", "unstrained_lattice_constant_A": 3.633, "faces_are_alike": true, "widest_straight_channel_radius_to_the_nuclei_A": 1.21, "cell_moment_muB": {"r²SCAN+rVV10": 0.0, "HSE06+rVV10": 0.0, "rev-vdW-DF2": 0.0, "RPBE": 0.0}, "highest_filled_and_lowest_empty_level_from_the_upper_vacuum_eV": {"r²SCAN+rVV10": [-6.69, -5.09], "HSE06+rVV10": [-7.04, -4.94]}}, "free_atom_moment_muB": {"r²SCAN+rVV10": 1.0, "HSE06+rVV10": 1.0, "rev-vdW-DF2": 1.0, "RPBE": 1.0}, "energies": {"barrier_from_above_eV": {"r²SCAN+rVV10": 4.31, "HSE06+rVV10": 4.31, "rev-vdW-DF2": 4.18, "RPBE": 4.3}, "binding_energy_eV": {"r²SCAN+rVV10": 2.21, "HSE06+rVV10": 2.21, "rev-vdW-DF2": 2.31, "RPBE": 1.83}, "top_over_the_free_atom_eV": {"r²SCAN+rVV10": 2.09, "HSE06+rVV10": 2.1, "rev-vdW-DF2": 1.88, "RPBE": 2.48}, "deepest_minimum_over_the_solid_metal_eV": {"r²SCAN+rVV10": 0.82}, "top_over_the_solid_metal_eV": {"r²SCAN+rVV10": 5.13}}, "agreement": {"barrier_from_above": "The 4 functionals span 0.13 eV (3% of r²SCAN+rVV10's value), and agree on the sign.", "binding_energy": "The 4 functionals span 0.48 eV (22% of r²SCAN+rVV10's value), and agree on the sign.", "top_over_the_free_atom": "The 4 functionals span 0.60 eV (29% of r²SCAN+rVV10's value), and agree on the sign."}, "rates": {"about": "log₁₀ of the passages a second of an atom at the upper landing, by Arrhenius's law with an assumed, and not calculated, attempt frequency of 10¹³ per second. It leaves out getting away on the far side, and the atom's leaving by easier ways.", "at_100_C": {"r²SCAN+rVV10": -45.2, "HSE06+rVV10": -45.2, "rev-vdW-DF2": -43.5, "RPBE": -45.1, "spread_in_decades": 1.8}, "at_400_C": {"r²SCAN+rVV10": -19.3, "HSE06+rVV10": -19.3, "rev-vdW-DF2": -18.3, "RPBE": -19.2, "spread_in_decades": 1.0}}, "landing_from_above": {"height_A": 3.2, "nearest_neighbours_A": {"S": [2.67, 2.67, 2.7]}, "guest_hirshfeld_moment_muB": 0.0, "guest_bader_charge_e": 0.7, "largest_move_of_a_sheet_atom_A": 0.11, "cell_moment_muB": {"r²SCAN+rVV10": 1.0, "HSE06+rVV10": 1.0, "rev-vdW-DF2": 1.0, "RPBE": 1.0}, "about_the_moments": "On the finer k-mesh r²SCAN+rVV10 gives the cell 0.54 μB, so these moments, and the splitting of any levels, come partly from the coarser one.", "highest_filled_and_lowest_empty_level_from_the_upper_vacuum_eV": {"r²SCAN+rVV10": [-4.84, -4.77], "HSE06+rVV10": [-4.84, -4.59]}}, "top_of_the_path": {"height_A": -0.78, "nearest_neighbours_A": {"S": [2.18], "Hf": [2.52, 3.01]}, "guest_hirshfeld_moment_muB": 0.01, "guest_bader_charge_e": 0.63, "sheet_bonds_opened": ["Hf–S from 2.54 to 3.73 Å", "Hf–S from 2.54 to 4.56 Å", "Hf–S from 2.54 to 3.99 Å"], "sheet_bonds_made": ["Hf–S from 4.44 to 2.65 Å"], "largest_move_of_a_sheet_atom_A": 1.7, "cell_moment_muB": {"r²SCAN+rVV10": 1.0, "HSE06+rVV10": 1.0, "rev-vdW-DF2": 1.0, "RPBE": 1.0}, "highest_filled_and_lowest_empty_level_from_the_upper_vacuum_eV": {"r²SCAN+rVV10": [-5.31, -4.96], "HSE06+rVV10": [-5.43, -4.81]}, "energy_of_bending_the_sheet_alone_eV": 5.76}, "path": {"about": "From above to below, in r²SCAN+rVV10, without the finer mesh. Energies count from the landing from above, and the images' include the smearing's entropy.", "steps": [{"minimum_eV": 0.0, "height_A": 3.2, "nearest_neighbours_A": {"S": [2.67, 2.67, 2.7]}}, {"hop": "climbed", "top_eV": 3.93, "images_height_A": [3.2, 3.28, 1.63, 1.03, 0.33, -0.78, -1.91, -3.33, -3.2], "images_eV": [0.0, 0.16, 2.28, 2.75, 2.89, 3.93, 2.63, 0.18, 0.0], "images_cell_moment_muB": [1.0, 1.0, 1.0, 1.0, 1.0, 1.0, 1.0, 1.0, 1.0]}, {"minimum_eV": 0.0, "height_A": -3.2, "nearest_neighbours_A": {"S": [2.67, 2.67, 2.7]}}]}, "structures": {"about": "Cartesian positions in Å, from r²SCAN+rVV10, of the guest and of 24 of the sheet's atoms about its way.", "cell": [[14.533, 0.0, 0.0], [-7.267, 12.586, 0.0], [0.0, 0.0, 17.0]], "empty": ["Hf -0.91 1.57 0.00", "S 0.91 0.52 1.44", "S -0.91 -0.52 -1.44", "Hf -2.73 4.72 0.00", "S -0.91 3.67 1.44", "S -2.72 2.62 -1.44", "Hf 0.91 -1.57 0.00", "S 2.73 -2.62 1.44", "S 0.91 -3.67 -1.44", "Hf 2.72 1.57 0.00", "S 4.54 0.53 1.44", "S 2.73 -0.52 -1.44", "Hf 0.91 4.72 0.00", "S 2.72 3.67 1.44", "S 0.91 2.62 -1.44", "Hf 4.54 -1.57 0.00", "S -4.54 -2.62 1.44", "Hf -4.54 1.57 0.00", "S -2.73 0.53 1.44", "S -4.54 -0.52 -1.44", "Hf -0.91 -4.72 0.00", "Hf -2.72 -1.57 0.00", "S -0.91 -2.62 1.44", "S -2.72 -3.67 -1.44"], "landing_from_above": ["Ga -0.92 -0.53 3.15", "Hf -0.91 1.60 -0.10", "S 0.87 0.51 1.42", "S -0.90 -0.52 -1.49", "Hf -2.72 4.73 0.01", "S -0.91 3.64 1.42", "S -2.75 2.63 -1.45", "Hf 0.93 -1.59 -0.09", "S 2.69 -2.61 1.42", "S 0.91 -3.70 -1.45", "Hf 2.76 1.59 -0.01", "S 4.52 0.52 1.47", "S 2.74 -0.50 -1.47", "Hf 0.91 4.72 0.01", "S 2.71 3.66 1.47", "S 0.94 2.63 -1.47", "Hf 4.55 -1.58 0.01", "S -4.52 -2.61 1.41", "Hf -4.58 1.59 -0.01", "S -2.69 0.50 1.43", "S -4.56 -0.50 -1.46", "Hf -0.91 -4.76 -0.01", "Hf -2.75 -1.59 -0.10", "S -0.91 -2.58 1.43", "S -2.71 -3.70 -1.46"], "top_of_the_path": ["Ga -0.55 0.63 -1.22", "Hf -1.40 2.97 -0.82", "S 0.75 0.48 0.92", "S -0.79 -1.40 -1.97", "Hf -2.86 4.98 0.87", "S -0.91 3.62 1.62", "S -3.22 2.60 -2.31", "Hf 0.98 -1.71 -0.11", "S 2.74 -2.53 1.47", "S 0.99 -3.98 -1.35", "Hf 2.76 1.56 -0.12", "S 4.51 0.51 1.37", "S 2.79 -0.59 -1.56", "Hf 1.01 4.76 0.37", "S 2.80 3.50 1.57", "S 1.08 3.02 -1.46", "Hf 4.58 -1.58 -0.07", "S -4.46 -2.48 1.39", "Hf -4.52 1.57 -0.51", "S -2.41 0.77 0.56", "S -4.59 -0.69 -1.68", "Hf -0.90 -4.78 0.18", "Hf -2.72 -1.65 -0.21", "S -0.92 -2.54 1.37", "S -2.73 -3.88 -1.38"]}, "notes_on_the_results": {"doubts": ["The finer k-mesh moved r²SCAN+rVV10's barrier from 3.93 to 4.31 eV, so it probably depends on the cell's size too. On that mesh the guest leaves a band partly filled, which at this coverage costs an energy that a lone atom wouldn't pay."]}, "run_times": ["relaxation with r²SCAN+rVV10 in our DFT code (3 atoms): 8 s on 8 vCPUs (AMD EPYC).", "starting structures, relaxed by the learned potential PET-MAD-S 1.6 (48 atoms): 26 s on 4 vCPUs (AMD EPYC).", "r²SCAN+rVV10 relaxations in our DFT code, with searches for lower electronic states, 8 runs (48 to 49 atoms): 41 to 390 s each on 16 vCPUs (AMD EPYC, Intel Xeon).", "a search for resting places and paths, by the learned potential PET-MAD-S 1.6 (49 atoms): 453 s on 8 vCPUs (AMD EPYC).", "r²SCAN+rVV10 climbing elastic band in our DFT code, with a search for lower electronic states at its top, 4 runs (49 atoms): 566 to 2,185 s each on 16 vCPUs (AMD EPYC, Intel Xeon).", "single points in our DFT code, with searches for lower electronic states, by r²SCAN+rVV10, rev-vdW-DF2, RPBE, 5 runs (1 to 49 atoms): 195 to 361 s each on 16 vCPUs (AMD EPYC, AMD EPYC 9755).", "HSE06+rVV10 single point in our DFT code, started from r²SCAN+rVV10's, with searches for lower electronic states, 2 runs (49 atoms): 25 to 42 s each on one H100.", "single points in our DFT code, with searches for lower electronic states, by r²SCAN+rVV10 (48 atoms): 323 s on 16 vCPUs (Intel Xeon).", "HSE06+rVV10 single point in our DFT code, started from r²SCAN+rVV10's, with searches for lower electronic states, 2 runs (1 to 48 atoms): 22 to 25 s each on one H200.", "r²SCAN+rVV10 relaxation of the solid metal in our DFT code (4 atoms): 23 s on 8 vCPUs (AMD EPYC)."]}